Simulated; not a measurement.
{"material": "amorphous Al₀.₇Y₀.₃O₁.₅ on SiGe", "family": "amorphous insulators on silicon, germanium and other cubic channels", "design": {"channel": "SiGe", "host": "Al", "guest": "Y", "share": 0.3, "nitrogen": 0}, "what": "one periodic stack of amorphous Al₀.₇Y₀.₃O₁.₅ and SiGe(001), with two interfaces", "formula": "Al38Y16Ge44O97Si44", "method": "A stack is periodic, with two abrupt interfaces on SiGe(001), and has no native oxide, interlayer, hydrogen or fixed charge. The insulator has just enough extra anions to take the electrons of the faces' cut bonds. The channel is an unstrained, ordered cell of eight atoms, and not a random alloy. The insulator was melted and quenched between the faces by the learned potential PET-MAD, with every mass set to 25 u, under restraints that keep the channel whole, its back bonds free of anions, the anions apart and the film unpolarised. Then r²SCAN relaxed it for up to about eight steps at one k-point, with the channel's inner planes held, and lined up the two sides by the potentials at their atoms. The insulator's edges are medians over 6 cells of the glass alone, which PET-MAD quenched and r²SCAN relaxed. They are from PBE0 with 1/ε∞ of exact exchange, in one snapshot of PET-MAD's zero-point and 300 K vibrations. The channel's edges are HSE06's at r²SCAN's lattice, with the valence edge raised as spin–orbit coupling raises r²SCAN's. The code is our DFT code, but for the channel's lattice and spin–orbit shift and the glass's ε∞, which are VASP's.", "check_against_measurements": {"summary": "This method failed its check, against internal photoemission from one group on 12 channels and photoemission from seven groups on silicon. Between channels, a change in the insulator's conduction edge over the channel's valence edge was 0.68 eV off (root mean square), where 0.5 was allowed and predicting no change gives 0.70. A change of insulator was 0.69 eV off for electrons, against 0.64, and 0.87 for holes, against 0.92. Without silica, both were about twice as far off as predicting no change. Against internal photoemission, the conduction edges of insulators other than silica lay 0.5 eV too low on silicon, on average, and 0.5 eV too high on germanium. Barriers for holes were 0.7 eV too high on average, and Al₂O₃'s and HfO₂'s on silicon 0.9 to 2.3 eV too high. Nine of the alloy channels weren't compared, SiGe among them. The channel's gap, which the barrier for electrons subtracts, is unchecked, as are the density, the permittivity and the bonds.", "properties": {}}, "caveats": ["The potential feels no long-range field, and it sets where the ions near the interface end up, and so the interface's dipole. Melting eight pairs again in r²SCAN moved their mean barriers by up to 0.7 eV, and the standard errors leave that out.", "A stack has a gap if r²SCAN gives it over 0.3 eV at its one k-point. The others are averaged in, and the mean is unsound if they are the majority.", "By our own rule, a cell is partly crystallised if its cations' strongest Bragg peak is over half a perfect crystal's. Glassy ones have 0.15 to 0.4 of it, and some lie between.", "The hybrid's gaps of these glasses can miss those of real films by about 2 eV either way. Silica's is 9.9 eV against a measured 8.9 (Afanas'ev and Stesmans, 2000)."], "this_stack": {"electron_barrier_ev": 1.624, "hole_barrier_ev": 4.074, "r2scan_gap_at_one_k_point_ev": 0.936}, "mean_of_all_stacks": {"electron_barrier_ev": 2.114, "hole_barrier_ev": 3.586, "percent_with_a_gap": 90.0}, "partly_crystallised": false, "strongest_bragg_peak_of_the_cations": 0.257, "mean_atom_of_the_channel_faces": {"bonds_to_insulator_anions": 2.0, "bonds_to_insulator_cations": 0.062, "bonds_along_the_face": 0.0, "share_with_under_four_bonds": 0.0}, "largest_force_left_ev_angstrom": 0.163, "quench_ps": 13.8, "structure_from_learned_potential": {"lattice_angstrom": [[11.106, 0.0, 0.0], [0.0, 11.106, 0.0], [0.0, 0.0, 31.942]], "sites_fractional": [["Si", 0.0326, 0.0223, 0.4268], ["Ge", 0.2382, 0.2292, 0.4354], ["Si", 0.0139, 0.531, 0.4382], ["Ge", 0.23, 0.7352, 0.4339], ["Si", 0.5166, 0.043, 0.4413], ["Ge", 0.7362, 0.2464, 0.4373], ["Si", 0.5448, 0.5461, 0.4455], ["Ge", 0.7508, 0.7629, 0.4373], ["Si", 0.1154, 0.3779, 0.3965], ["Ge", 0.3849, 0.1298, 0.3901], ["Si", 0.13, 0.8771, 0.3866], ["Ge", 0.3933, 0.6302, 0.3971], ["Si", 0.6204, 0.3897, 0.3966], ["Ge", 0.886, 0.1408, 0.3912], ["Si", 0.6179, 0.8939, 0.3965], ["Ge", 0.8831, 0.637, 0.3919], ["Si", 0.0071, 0.2599, 0.3473], ["Ge", 0.2562, 0.0046, 0.3465], ["Si", 0.005, 0.7537, 0.3462], ["Ge", 0.2534, 0.5013, 0.3525], ["Si", 0.5072, 0.2602, 0.3491], ["Ge", 0.752, 0.0061, 0.3502], ["Si", 0.5068, 0.7573, 0.3504], ["Ge", 0.7496, 0.5051, 0.3503], ["Si", 0.1223, 0.125, 0.3042], ["Ge", 0.3778, 0.375, 0.3042], ["Si", 0.1223, 0.625, 0.3042], ["Ge", 0.3778, 0.875, 0.3042], ["Si", 0.6223, 0.125, 0.3042], ["Ge", 0.8778, 0.375, 0.3042], ["Si", 0.6223, 0.625, 0.3042], ["Ge", 0.8778, 0.875, 0.3042], ["Si", 0.0027, 0.0, 0.2608], ["Ge", 0.2472, 0.25, 0.2608], ["Si", 0.0027, 0.5, 0.2608], ["Ge", 0.2472, 0.75, 0.2608], ["Si", 0.5027, 0.0, 0.2608], ["Ge", 0.7472, 0.25, 0.2608], ["Si", 0.5027, 0.5, 0.2608], ["Ge", 0.7472, 0.75, 0.2608], ["Si", 0.1223, 0.375, 0.2173], ["Ge", 0.3778, 0.125, 0.2173], ["Si", 0.1223, 0.875, 0.2173], ["Ge", 0.3778, 0.625, 0.2173], ["Si", 0.6223, 0.375, 0.2173], ["Ge", 0.8778, 0.125, 0.2173], ["Si", 0.6223, 0.875, 0.2173], ["Ge", 0.8778, 0.625, 0.2173], ["Si", 0.0027, 0.25, 0.1738], ["Ge", 0.2472, 0.0, 0.1738], ["Si", 0.0027, 0.75, 0.1738], ["Ge", 0.2472, 0.5, 0.1738], ["Si", 0.5027, 0.25, 0.1738], ["Ge", 0.7472, 0.0, 0.1738], ["Si", 0.5027, 0.75, 0.1738], ["Ge", 0.7472, 0.5, 0.1738], ["Si", 0.1223, 0.125, 0.1304], ["Ge", 0.3778, 0.375, 0.1304], ["Si", 0.1223, 0.625, 0.1304], ["Ge", 0.3778, 0.875, 0.1304], ["Si", 0.6223, 0.125, 0.1304], ["Ge", 0.8778, 0.375, 0.1304], ["Si", 0.6223, 0.625, 0.1304], ["Ge", 0.8778, 0.875, 0.1304], ["Si", 0.0089, 0.9929, 0.0866], ["Ge", 0.2531, 0.2464, 0.0873], ["Si", 0.008, 0.4969, 0.0872], ["Ge", 0.2477, 0.7468, 0.0846], ["Si", 0.5058, 0.0002, 0.085], ["Ge", 0.7501, 0.2452, 0.0872], ["Si", 0.501, 0.5024, 0.0888], ["Ge", 0.7441, 0.7517, 0.0876], ["Si", 0.1307, 0.3719, 0.0443], ["Ge", 0.3864, 0.1288, 0.0415], ["Si", 0.1174, 0.8607, 0.039], ["Ge", 0.3857, 0.6247, 0.0425], ["Si", 0.6188, 0.3742, 0.0484], ["Ge", 0.8894, 0.1259, 0.0456], ["Si", 0.6204, 0.8714, 0.0407], ["Ge", 0.8786, 0.6234, 0.0484], ["Si", 0.0297, 0.2313, 0.0025], ["Ge", 0.2358, 0.0133, 0.0031], ["Si", 0.965, 0.7482, 0.9973], ["Ge", 0.2711, 0.4828, 0.9999], ["Si", 0.4921, 0.282, 0.0001], ["Ge", 0.7804, 0.9796, 0.0043], ["Si", 0.5276, 0.7199, 0.9973], ["Ge", 0.7359, 0.5091, 0.0076], ["O", 0.3715, 0.4703, 0.8954], ["O", 0.427, 0.2351, 0.8882], ["Al", 0.7309, 0.4759, 0.8566], ["O", 0.7649, 0.0464, 0.9538], ["Al", 0.51, 0.7898, 0.9032], ["O", 0.1557, 0.2143, 0.6829], ["O", 0.3858, 0.4568, 0.5651], ["Y", 0.551, 0.7201, 0.6163], ["O", 0.6524, 0.8696, 0.6148], ["O", 0.0452, 0.7589, 0.6468], ["O", 0.6053, 0.0991, 0.7534], ["O", 0.0188, 0.2681, 0.5212], ["Al", 0.2856, 0.7515, 0.5881], ["O", 0.6318, 0.6968, 0.7515], ["O", 0.3759, 0.0506, 0.6478], ["O", 0.5364, 0.6783, 0.8644], ["O", 0.0684, 0.5209, 0.783], ["O", 0.9267, 0.7108, 0.5681], ["Al", 0.0657, 0.135, 0.5408], ["O", 0.5292, 0.4475, 0.7278], ["Al", 0.0097, 0.5341, 0.7306], ["Y", 0.2983, 0.3098, 0.8399], ["O", 0.8877, 0.985, 0.6386], ["O", 0.5996, 0.3394, 0.6468], ["O", 0.5902, 0.4416, 0.8899], ["O", 0.8312, 0.1499, 0.8031], ["Al", 0.3382, 0.9223, 0.6745], ["Al", 0.7149, 0.1254, 0.718], ["O", 0.5358, 0.675, 0.6833], ["Y", 0.7646, 0.2437, 0.9273], ["O", 0.167, 0.5377, 0.8549], ["Al", 0.938, 0.0613, 0.7747], ["O", 0.4416, 0.902, 0.7194], ["O", 0.2945, 0.9883, 0.954], ["O", 0.0097, 0.9844, 0.5283], ["O", 0.0015, 0.7316, 0.8205], ["O", 0.7514, 0.7284, 0.8226], ["Al", 0.0755, 0.3489, 0.6685], ["O", 0.9742, 0.2856, 0.9603], ["Y", 0.2623, 0.9658, 0.5088], ["Al", 0.8926, 0.1409, 0.6199], ["O", 0.6181, 0.1427, 0.4554], ["O", 0.8004, 0.8023, 0.4911], ["O", 0.4354, 0.0037, 0.4801], ["Al", 0.8971, 0.2347, 0.8424], ["O", 0.8764, 0.1114, 0.724], ["Al", 0.0348, 0.2986, 0.9064], ["O", 0.413, 0.8862, 0.8766], ["O", 0.4668, 0.7578, 0.9538], ["Al", 0.911, 0.3698, 0.5111], ["O", 0.9881, 0.4548, 0.8998], ["O", 0.3737, 0.2712, 0.6095], ["O", 0.7351, 0.5319, 0.68], ["Al", 0.9432, 0.8778, 0.8265], ["Al", 0.195, 0.1005, 0.7181], ["O", 0.2274, 0.1329, 0.5479], ["Y", 0.1968, 0.6652, 0.7938], ["O", 0.3936, 0.3767, 0.9768], ["O", 0.4717, 0.0146, 0.8081], ["Y", 0.6989, 0.3926, 0.5898], ["Al", 0.4809, 0.5298, 0.8598], ["Al", 0.6026, 0.6874, 0.8067], ["O", 0.4198, 0.7071, 0.5635], ["O", 0.9669, 0.6625, 0.9565], ["O", 0.9284, 0.1842, 0.8934], ["Al", 0.5065, 0.4354, 0.7832], ["O", 0.1416, 0.0904, 0.4553], ["O", 0.8682, 0.5125, 0.826], ["O", 0.0961, 0.0818, 0.761], ["O", 0.4884, 0.2954, 0.8051], ["O", 0.5713, 0.2664, 0.9567], ["O", 0.3175, 0.277, 0.4784], ["Al", 0.8805, 0.6484, 0.7981], ["O", 0.6118, 0.3021, 0.5419], ["Y", 0.9867, 0.8442, 0.706], ["Al", 0.8911, 0.2656, 0.7082], ["O", 0.0344, 0.3131, 0.8372], ["Y", 0.8001, 0.6287, 0.5254], ["Al", 0.746, 0.9229, 0.6529], ["Al", 0.6729, 0.1477, 0.5455], ["Al", 0.7386, 0.6653, 0.7104], ["Al", 0.4836, 0.7517, 0.7343], ["O", 0.9407, 0.5071, 0.4825], ["O", 0.1875, 0.9534, 0.6925], ["O", 0.5272, 0.1037, 0.564], ["Al", 0.0253, 0.4721, 0.8363], ["O", 0.1249, 0.619, 0.4489], ["O", 0.4838, 0.5192, 0.4902], ["O", 0.0217, 0.0119, 0.8295], ["O", 0.8776, 0.8612, 0.9871], ["O", 0.2033, 0.5414, 0.9555], ["O", 0.8725, 0.6257, 0.7428], ["O", 0.798, 0.4477, 0.9608], ["Al", 0.894, 0.5448, 0.9304], ["O", 0.7651, 0.3193, 0.8589], ["O", 0.7356, 0.2881, 0.7174], ["O", 0.673, 0.055, 0.6723], ["O", 0.247, 0.1202, 0.8413], ["O", 0.9936, 0.3694, 0.724], ["O", 0.3887, 0.5083, 0.8121], ["O", 0.8708, 0.4568, 0.5592], ["Al", 0.4729, 0.5685, 0.5417], ["Al", 0.7515, 0.9747, 0.9039], ["O", 0.1535, 0.372, 0.6191], ["Al", 0.2107, 0.4834, 0.9051], ["O", 0.7898, 0.3091, 0.484], ["O", 0.1007, 0.6941, 0.7312], ["O", 0.9034, 0.9051, 0.7719], ["Al", 0.4593, 0.0379, 0.7528], ["O", 0.1904, 0.322, 0.9034], ["O", 0.2018, 0.6213, 0.6008], ["Y", 0.2236, 0.1519, 0.6185], ["Y", 0.5357, 0.1485, 0.6284], ["Y", 0.3435, 0.0631, 0.8969], ["O", 0.7839, 0.6017, 0.8948], ["O", 0.6262, 0.5816, 0.566], ["O", 0.3318, 0.118, 0.7427], ["Al", 0.7641, 0.7491, 0.8777], ["O", 0.3477, 0.5035, 0.6582], ["O", 0.0322, 0.1151, 0.5955], ["O", 0.663, 0.6317, 0.4597], ["O", 0.6606, 0.841, 0.9065], ["O", 0.1274, 0.129, 0.9909], ["O", 0.9297, 0.9493, 0.451], ["O", 0.8579, 0.8812, 0.875], ["O", 0.7658, 0.0458, 0.5219], ["O", 0.7887, 0.8049, 0.6883], ["O", 0.2546, 0.7937, 0.4831], ["O", 0.7587, 0.1882, 0.5942], ["O", 0.0592, 0.5167, 0.6742], ["Y", 0.6227, 0.1603, 0.8212], ["Al", 0.1666, 0.0242, 0.8084], ["O", 0.2422, 0.8798, 0.8072], ["O", 0.6176, 0.5207, 0.8143], ["O", 0.9276, 0.268, 0.6542], ["Al", 0.3963, 0.8837, 0.8215], ["Al", 0.4426, 0.5505, 0.6972], ["Y", 0.4121, 0.2624, 0.5365], ["Al", 0.6534, 0.4031, 0.6923], ["Y", 0.0133, 0.8814, 0.5908], ["Al", 0.3082, 0.4216, 0.6119], ["O", 0.6331, 0.6217, 0.9882], ["O", 0.2075, 0.8783, 0.5724], ["O", 0.3438, 0.791, 0.6415], ["O", 0.4644, 0.7663, 0.7931], ["Al", 0.4761, 0.3578, 0.9188], ["O", 0.6803, 0.0962, 0.8818], ["Y", 0.2078, 0.6591, 0.6734], ["Al", 0.8697, 0.9522, 0.5008], ["Y", 0.0184, 0.5672, 0.6033], ["O", 0.3534, 0.6465, 0.7301]]}, "structure_after_r2scan": {"lattice_angstrom": [[11.106, 0.0, 0.0], [0.0, 11.106, 0.0], [0.0, 0.0, 31.942]], "sites_fractional": [["Si", 0.0151, 0.0209, 0.4243], ["Ge", 0.2188, 0.225, 0.4337], ["Si", 0.0233, 0.5304, 0.4387], ["Ge", 0.2322, 0.7441, 0.4345], ["Si", 0.5144, 0.0482, 0.4395], ["Ge", 0.7365, 0.2518, 0.4342], ["Si", 0.5326, 0.5353, 0.4403], ["Ge", 0.7426, 0.745, 0.4333], ["Si", 0.1155, 0.3795, 0.3948], ["Ge", 0.3749, 0.1306, 0.3906], ["Si", 0.1241, 0.8764, 0.3877], ["Ge", 0.3859, 0.633, 0.3954], ["Si", 0.6165, 0.3861, 0.3937], ["Ge", 0.8794, 0.1437, 0.3881], ["Si", 0.6138, 0.889, 0.3974], ["Ge", 0.8849, 0.6297, 0.3917], ["Si", 0.0059, 0.2607, 0.3461], ["Ge", 0.2523, 0.001, 0.3466], ["Si", 0.0038, 0.7515, 0.3462], ["Ge", 0.2522, 0.5013, 0.3511], ["Si", 0.5021, 0.2553, 0.3483], ["Ge", 0.7474, 0.0033, 0.3499], ["Si", 0.505, 0.7565, 0.3496], ["Ge", 0.7489, 0.5025, 0.349], ["Si", 0.1223, 0.125, 0.3042], ["Ge", 0.3778, 0.375, 0.3042], ["Si", 0.1223, 0.625, 0.3042], ["Ge", 0.3778, 0.875, 0.3042], ["Si", 0.6223, 0.125, 0.3042], ["Ge", 0.8778, 0.375, 0.3042], ["Si", 0.6223, 0.625, 0.3042], ["Ge", 0.8778, 0.875, 0.3042], ["Si", 0.0027, 0.0, 0.2608], ["Ge", 0.2472, 0.25, 0.2608], ["Si", 0.0027, 0.5, 0.2608], ["Ge", 0.2472, 0.75, 0.2608], ["Si", 0.5027, 0.0, 0.2608], ["Ge", 0.7472, 0.25, 0.2608], ["Si", 0.5027, 0.5, 0.2608], ["Ge", 0.7472, 0.75, 0.2608], ["Si", 0.1223, 0.375, 0.2173], ["Ge", 0.3778, 0.125, 0.2173], ["Si", 0.1223, 0.875, 0.2173], ["Ge", 0.3778, 0.625, 0.2173], ["Si", 0.6223, 0.375, 0.2173], ["Ge", 0.8778, 0.125, 0.2173], ["Si", 0.6223, 0.875, 0.2173], ["Ge", 0.8778, 0.625, 0.2173], ["Si", 0.0027, 0.25, 0.1738], ["Ge", 0.2472, 0.0, 0.1738], ["Si", 0.0027, 0.75, 0.1738], ["Ge", 0.2472, 0.5, 0.1738], ["Si", 0.5027, 0.25, 0.1738], ["Ge", 0.7472, 0.0, 0.1738], ["Si", 0.5027, 0.75, 0.1738], ["Ge", 0.7472, 0.5, 0.1738], ["Si", 0.1223, 0.125, 0.1304], ["Ge", 0.3778, 0.375, 0.1304], ["Si", 0.1223, 0.625, 0.1304], ["Ge", 0.3778, 0.875, 0.1304], ["Si", 0.6223, 0.125, 0.1304], ["Ge", 0.8778, 0.375, 0.1304], ["Si", 0.6223, 0.625, 0.1304], ["Ge", 0.8778, 0.875, 0.1304], ["Si", 0.0067, 0.9909, 0.0857], ["Ge", 0.2522, 0.2462, 0.087], ["Si", 0.0071, 0.496, 0.0868], ["Ge", 0.2459, 0.7465, 0.084], ["Si", 0.5054, 0.998, 0.0849], ["Ge", 0.7496, 0.2438, 0.0869], ["Si", 0.4995, 0.5011, 0.0884], ["Ge", 0.7452, 0.749, 0.087], ["Si", 0.1242, 0.3656, 0.043], ["Ge", 0.3804, 0.1218, 0.0409], ["Si", 0.111, 0.8545, 0.0369], ["Ge", 0.3798, 0.6185, 0.0411], ["Si", 0.6135, 0.3682, 0.0475], ["Ge", 0.8826, 0.1189, 0.0436], ["Si", 0.6167, 0.8643, 0.0396], ["Ge", 0.8737, 0.6153, 0.0463], ["Si", 0.025, 0.2214, 0.0011], ["Ge", 0.2297, 0.0067, 0.002], ["Si", 0.9559, 0.737, 0.9936], ["Ge", 0.265, 0.4736, 0.9983], ["Si", 0.4858, 0.2729, 0.9999], ["Ge", 0.7759, 0.9675, 0.0023], ["Si", 0.5236, 0.7104, 0.9963], ["Ge", 0.7285, 0.4999, 0.0059], ["O", 0.3614, 0.4488, 0.8931], ["O", 0.4127, 0.2149, 0.8877], ["Al", 0.7201, 0.4479, 0.8543], ["O", 0.7501, 0.0284, 0.9507], ["Al", 0.497, 0.7612, 0.9013], ["O", 0.1406, 0.1828, 0.6811], ["O", 0.3717, 0.4277, 0.5604], ["Y", 0.5462, 0.6721, 0.6143], ["O", 0.6521, 0.8167, 0.6097], ["O", 0.0337, 0.7195, 0.6436], ["O", 0.5967, 0.0567, 0.7497], ["O", 0.0058, 0.2281, 0.5193], ["Al", 0.2727, 0.7079, 0.5892], ["O", 0.6169, 0.6656, 0.749], ["O", 0.3542, 0.0161, 0.6431], ["O", 0.5248, 0.6501, 0.8618], ["O", 0.0573, 0.4881, 0.7804], ["O", 0.9171, 0.6757, 0.5653], ["Al", 0.0608, 0.091, 0.5345], ["O", 0.5188, 0.4108, 0.7244], ["Al", 0.9935, 0.4998, 0.7292], ["Y", 0.2851, 0.2832, 0.8397], ["O", 0.8752, 0.9488, 0.6343], ["O", 0.5909, 0.3113, 0.6396], ["O", 0.5801, 0.4137, 0.8875], ["O", 0.8245, 0.1239, 0.7997], ["Al", 0.3199, 0.8895, 0.6721], ["Al", 0.7018, 0.0837, 0.7128], ["O", 0.5211, 0.6406, 0.6811], ["Y", 0.7493, 0.2216, 0.9244], ["O", 0.1541, 0.5158, 0.8526], ["Al", 0.929, 0.0314, 0.7723], ["O", 0.4248, 0.8672, 0.7163], ["O", 0.2895, 0.9761, 0.953], ["O", 0.9827, 0.9498, 0.5269], ["O", 0.9869, 0.7013, 0.8178], ["O", 0.7365, 0.7026, 0.8193], ["Al", 0.059, 0.3154, 0.6664], ["O", 0.9648, 0.2718, 0.9588], ["Y", 0.3412, 0.924, 0.5284], ["Al", 0.8821, 0.1036, 0.615], ["O", 0.6249, 0.1408, 0.4472], ["O", 0.8022, 0.7699, 0.4863], ["O", 0.4416, 0.0381, 0.4833], ["Al", 0.888, 0.2088, 0.84], ["O", 0.8637, 0.0741, 0.7203], ["Al", 0.0221, 0.279, 0.9058], ["O", 0.3984, 0.8544, 0.874], ["O", 0.4572, 0.7417, 0.9528], ["Al", 0.915, 0.3462, 0.5093], ["O", 0.9714, 0.4331, 0.896], ["O", 0.3553, 0.2422, 0.604], ["O", 0.7218, 0.5009, 0.6774], ["Al", 0.9312, 0.8481, 0.8243], ["Al", 0.1828, 0.0689, 0.7161], ["O", 0.2238, 0.0852, 0.5437], ["Y", 0.1818, 0.6354, 0.7922], ["O", 0.3883, 0.3664, 0.975], ["O", 0.4578, 0.9826, 0.8048], ["Y", 0.687, 0.3461, 0.5802], ["Al", 0.4715, 0.5001, 0.8569], ["Al", 0.5879, 0.6582, 0.8043], ["O", 0.4088, 0.6788, 0.5616], ["O", 0.9548, 0.6485, 0.953], ["O", 0.9172, 0.1639, 0.8918], ["Al", 0.4968, 0.4008, 0.7806], ["O", 0.1164, 0.0994, 0.4507], ["O", 0.8548, 0.4839, 0.8223], ["O", 0.088, 0.0555, 0.7601], ["O", 0.4815, 0.2596, 0.8013], ["O", 0.561, 0.2479, 0.9559], ["O", 0.2831, 0.2826, 0.4785], ["Al", 0.8643, 0.6209, 0.7957], ["O", 0.5826, 0.2399, 0.5399], ["Y", 0.9739, 0.8111, 0.7031], ["Al", 0.8752, 0.2281, 0.7044], ["O", 0.0245, 0.2875, 0.8341], ["Y", 0.795, 0.5972, 0.5211], ["Al", 0.7337, 0.8845, 0.6485], ["Al", 0.6446, 0.089, 0.5449], ["Al", 0.7241, 0.6327, 0.7085], ["Al", 0.4679, 0.718, 0.732], ["O", 0.9537, 0.4866, 0.4821], ["O", 0.1692, 0.9217, 0.6905], ["O", 0.5041, 0.0331, 0.5661], ["Al", 0.012, 0.4461, 0.8348], ["O", 0.1259, 0.6275, 0.4516], ["O", 0.4728, 0.5038, 0.485], ["O", 0.0082, 0.9829, 0.8273], ["O", 0.8697, 0.8499, 0.9814], ["O", 0.1969, 0.5265, 0.9527], ["O", 0.8579, 0.5938, 0.7406], ["O", 0.7868, 0.4332, 0.959], ["Al", 0.8828, 0.5267, 0.9281], ["O", 0.7536, 0.2914, 0.8551], ["O", 0.7183, 0.247, 0.7103], ["O", 0.655, 0.0151, 0.6669], ["O", 0.2384, 0.091, 0.8403], ["O", 0.9732, 0.3356, 0.7207], ["O", 0.378, 0.4704, 0.8098], ["O", 0.8647, 0.4257, 0.5571], ["Al", 0.4605, 0.5383, 0.5375], ["Al", 0.7382, 0.949, 0.9022], ["O", 0.1374, 0.3382, 0.6168], ["Al", 0.2023, 0.4644, 0.903], ["O", 0.7805, 0.3131, 0.4832], ["O", 0.0858, 0.6615, 0.7289], ["O", 0.896, 0.8749, 0.769], ["Al", 0.4476, 0.0034, 0.7497], ["O", 0.1769, 0.3049, 0.9013], ["O", 0.1947, 0.5725, 0.5996], ["Y", 0.2047, 0.1269, 0.6163], ["Y", 0.5124, 0.1205, 0.626], ["Y", 0.3436, 0.0367, 0.8956], ["O", 0.7723, 0.5766, 0.8909], ["O", 0.6141, 0.5409, 0.5608], ["O", 0.326, 0.0868, 0.7352], ["Al", 0.7481, 0.7236, 0.8747], ["O", 0.3374, 0.468, 0.6556], ["O", 0.0235, 0.0794, 0.5909], ["O", 0.6535, 0.6159, 0.4546], ["O", 0.6463, 0.8161, 0.9032], ["O", 0.1255, 0.1242, 0.9872], ["O", 0.9096, 0.9491, 0.4478], ["O", 0.843, 0.8548, 0.8718], ["O", 0.7286, 0.9971, 0.5148], ["O", 0.7766, 0.771, 0.6858], ["O", 0.2861, 0.8089, 0.4803], ["O", 0.745, 0.1421, 0.5888], ["O", 0.0458, 0.4818, 0.6731], ["Y", 0.6158, 0.1276, 0.8168], ["Al", 0.1544, 0.996, 0.8083], ["O", 0.2277, 0.8511, 0.8046], ["O", 0.6049, 0.4914, 0.8117], ["O", 0.9143, 0.2302, 0.6502], ["Al", 0.3817, 0.8533, 0.8193], ["Al", 0.4298, 0.515, 0.6954], ["Y", 0.3844, 0.229, 0.5303], ["Al", 0.6416, 0.3694, 0.6869], ["Y", 0.004, 0.846, 0.5868], ["Al", 0.2896, 0.3982, 0.6075], ["O", 0.6314, 0.6161, 0.9851], ["O", 0.1982, 0.8345, 0.5722], ["O", 0.326, 0.7536, 0.6412], ["O", 0.4481, 0.7346, 0.7906], ["Al", 0.4637, 0.3374, 0.9183], ["O", 0.6659, 0.0682, 0.8783], ["Y", 0.1946, 0.6217, 0.6731], ["Al", 0.8519, 0.9234, 0.4968], ["Y", 0.0023, 0.5361, 0.6031], ["O", 0.34, 0.6098, 0.7282]]}, "definitions": "The barrier for holes is the channel's valence edge less the insulator's, and that for electrons is the insulator's conduction edge less the channel's. By our own rule, the glass's valence edge passes over one filled level for every 20 anions, which in oxides usually puts it 0.2 to 0.7 eV under the highest, and with nitrogen can put it further. Its conduction edge passes over up to as many empty levels that are spread over fewer than ten atoms.", "run_times": ["r²SCAN and HSE06 on the channel's crystal in our DFT code (8 atoms): 40 s on 16 vCPUs (AMD EPYC).", "melt, quench and vibrations of the glass with PET-MAD, 6 runs (115 atoms): 1,015 to 2,264 s each on 4 vCPUs (AMD EPYC, Intel Xeon).", "r²SCAN relaxation of the glass in our DFT code, 6 runs (115 atoms): 102 to 998 s each on 16 vCPUs (AMD EPYC, Intel Xeon).", "levels of the glass in our DFT code, once with HSE06 and twice with dielectric-dependent PBE0, 6 runs (115 atoms): 194 to 282 s each on 16 vCPUs (AMD EPYC, Intel Xeon).", "melt and quench of the insulator on the channel with PET-MAD, 10 runs (239 atoms): 1,036 to 1,343 s each on 16 vCPUs (AMD EPYC).", "r²SCAN relaxation of the stack in our DFT code, 10 runs (239 atoms): 140 to 410 s each on 16 vCPUs (AMD EPYC, Intel Xeon)."]}